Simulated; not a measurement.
{"formula": "Y3InN", "space_group": "P6_3/mmc", "property": "magnetic moments under pressure", "method": {"name": "r²SCAN, from cells of slightly less and more volume with the shape and atoms relaxed, at 0 K", "program": "dft", "known_error": "In our tests of r²SCAN on three strongly magnetic metals, the net moment's fall with pressure was within 12% of the measured one in two of them, but three times too small in YFe₂, and in 29 crystals whose d ln m/d ln V was 1 or more, another meta-GGA found no magnetic order in half, and typically differed by a factor of two in the rest."}, "notes": ["The remaining notes are on the crystal's structure and ground state.", "r²SCAN can give a metal moments that are too large, or that the real one lacks, and can choose the wrong order."], "caution": "The crystal's structure or ground state is in some doubt; see the notes after the results.", "values": {"log_moment_slope_with_log_volume": 0.07, "hydrostatic_bulk_modulus_GPa": 71.2}, "structure": {"cell": {"a": 6.754, "c": 5.822}, "sites": [["Y", "6h", 0.8383, 0.6766, 0.25], ["In", "2c", "1/3", "2/3", 0.25], ["N", "2a", 0, 0, 0]], "relaxed_in": "r²SCAN", "starting_structure": "a calculated one from the Alexandria database"}, "ground_state": {"method": "r²SCAN", "program": "dft", "energy_above_hull_meV_per_atom": 77, "magnetic_order": "ferromagnetic", "kind_of_order_is_decided_in_this_method": false}, "notes_on_the_results": {"notes": ["With 2% less and more volume (steps of 0.02 in ln V), and the shape and atoms relaxed, in the same magnetic order, the pressure changes by +1.48 and −1.37 GPa, which is a bulk modulus of 71.2 GPa. Each 1% of volume changes a by 0.33% and c by 0.34%.", "The integral of the spin density's size, which is 0.24 μB per atom, changes by −0.09% when squeezed and by +0.19% when stretched, so d ln m/d ln V is 0.07. The net moment changes by −0.001 and +0.001 μB per formula unit.", "The remaining notes are on the crystal's structure and ground state.", "The crystal lies 77 meV per atom above another structure of this formula, one built by analogy with a form of Dy₃InN, in space group Pm-3m.", "The magnetic order is undecided, since a rougher run with opposed spins, which are slight within the atomic spheres, ended near or below parallel spins and wasn't followed up."]}, "run_times": {"this_property": ["r²SCAN relaxation in a fixed cell, 5 runs (10 atoms, 576 k-points, spin-polarised): from 20 s (1 step) to 33 s (2 steps) on 16 vCPUs (Intel Xeon), summing to 2.2 min."]}}